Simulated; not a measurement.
{"material": "amorphous SiO₂/largely crystalline HfO₂ with an oxide layer of 50% Ge and 50% Ho", "family": "dipole layers between amorphous silica and largely crystalline hafnia", "design": {"dopant": "Ho", "codopant": "Ge", "share": 50}, "added_cations_1e14_per_cm2": {"Ge": 3.63, "Ho": 3.63}, "method": "Learned potentials made this structure. NEP89 quenched the two films, and PET-MAD relaxed them, and then, with every mass set to 25 u, melted the middle of the stack at 5000 K, held it at 3200 K for 4.5 ps, cooled it to 1400 K in 9 ps and then to 100 K, and relaxed it. r²SCAN in our DFT code at 500 eV (PAW, Γ point, dipole correction) then relaxed it for up to 12 steps, towards 0.12 eV/Å. Atoms tagged 0 stayed where the potentials put them, and those tagged 2 moved as one body. The undoped stacks' and crystalline oxides' values were calculated beforehand in our DFT code, with the same PAW files. A threshold shift is the vacuum step of a blank, which is the same stack with a layer of HfO₂, less this stack's. The learned potential is poor for open 4f shells, so it melted Y in place of Ho, and only the DFT relaxation tells the two apart. There Ho is trivalent, with its 4f electrons held in the core, so their levels are left out of the gap.", "check_against_measurements": "This method missed its check: for six elements, differences between mean shifts were 0.32 V off, where 0.25 was allowed and predicting no change gives 0.44. That supports a large change's direction, and not its size. The other quantities are unchecked. No measured shift was compared for Ge. No measured shift was compared for Ho.", "limits": "There is no silicon channel, gate metal or fixed charge, and the layer was put at the interface by hand. The potentials have no explicit long-range electrostatics. PET-MAD's energies favour large dipoles more than r²SCAN's do, so it probably exaggerates differences between layers. The slab's free faces can set its gap. The melt's height is fixed by an assumed volume for each oxide, which the added thickness mostly repeats.", "note": "This is one small glass. Its step scatters from glass to glass by 0.6 to 1.2 V, depending on the layer, so only the mean of many is a prediction. A state's shares are as our DFT code divides it among the atoms, and another division would give other shares.", "caution": "Some of these results are doubtful; see the notes after them.", "zero_of_the_shifts": "The blank only adds HfO₂ to HfO₂, which should shift nothing, yet its vacuum step lies 0.26 ± 0.05 V from that of the stack with no layer, for an unknown cause. So the zero of these shifts is unsure by about that much, and those from the blank were mostly more negative than the measured ones. This layer's mean shift is negative from the blank and positive from the stack with no layer, so the calculation doesn't show which way it moves a threshold.", "threshold_shift_of_all_cells_V": {"mean": -0.225, "standard_error": 0.069, "cells": 126, "mean_from_the_stack_with_no_layer": 0.033}, "r2SCAN": {"vacuum_step_hafnia_less_silica_eV": -1.107, "slab_gap_eV": 3.214, "highest_filled_state_shares": {"O": 0.96, "Si": 0.0, "Hf": 0.04, "Ge": 0.0, "Ho": 0.0}, "lowest_empty_state_shares": {"O": 0.44, "Si": 0.0, "Hf": 0.55, "Ge": 0.0, "Ho": 0.0}, "threshold_shift_V": -0.355, "largest_force_left_eV_per_angstrom": 0.038, "dopants": {"Ge": {"effective_coordination_number": 3.97, "oxygen_bond_angstrom": 1.75, "share_of_its_oxygens_on_Si": 0.31, "share_of_its_oxygens_on_Hf": 0.56}, "Ho": {"effective_coordination_number": 5.16, "oxygen_bond_angstrom": 2.241, "share_of_its_oxygens_on_Si": 0.29, "share_of_its_oxygens_on_Hf": 0.67}}, "Si_O_Si_bridges": 42, "oxygens_on_one_Si": 13, "O_O_bonds": 0}, "structure_from_the_learned_potentials": {"cell_angstrom": [10.5, 10.5, 29.0], "elements": "O Si O O O O O O O O O O O Si Si Si O O Si Si O O O O Si Si O Si Si O Si O Si O O O O Si O Si Si O O O Si O O O O O Si O O O O O O O Si O Si O Si O O Si Si Si Si O O O Hf O O Hf Hf O O O O O O O O O O O O Hf O O O Hf O Hf O O O O O O Hf O Hf O O Hf Hf Hf O O Hf O O O Hf Hf O O O O Hf O Hf Hf O Hf O Hf O Hf O O Hf Hf O O O Hf O O O Hf Ge Ho O O O O O Ge Ge O O Ho O O Ho Ho O O Ge O O O", "tags": "0110011100010000110011011111000110010011100000101001011000011110001100111112112222211121222111121121222111221121222211221121212211222112221112121111111111111111111111", "positions_angstrom": [[9.02, 7.674, 5.962], [1.274, 10.048, 11.659], [1.807, 9.998, 10.133], [6.569, 7.898, 8.572], [5.704, 0.952, 7.613], [3.147, 7.424, 13.779], [8.341, 0.134, 12.514], [2.607, 1.904, 9.302], [7.184, 9.766, 6.024], [5.627, 4.313, 5.396], [6.888, 3.154, 7.28], [1.133, 2.97, 11.169], [9.786, 10.264, 5.921], [10.114, 6.482, 6.3], [3.222, 9.884, 6.242], [6.782, 3.162, 5.652], [0.641, 5.583, 16.538], [6.316, 5.95, 16.092], [4.653, 4.762, 6.661], [9.652, 3.538, 5.936], [5.86, 5.981, 10.397], [0.642, 6.808, 10.147], [3.261, 10.345, 7.794], [5.698, 2.63, 9.65], [6.014, 5.361, 11.898], [2.108, 6.333, 9.716], [2.583, 9.687, 12.577], [1.925, 6.104, 17.437], [9.175, 4.836, 8.558], [6.327, 1.685, 5.162], [5.993, 0.391, 6.09], [7.282, 10.035, 10.083], [4.164, 10.2, 12.545], [0.166, 2.249, 5.795], [3.303, 5.57, 6.237], [9.803, 6.421, 12.253], [5.41, 5.811, 7.627], [2.508, 6.942, 6.654], [4.376, 1.009, 11.657], [5.213, 2.457, 11.2], [7.808, 8.752, 9.267], [2.224, 7.022, 8.246], [3.272, 8.268, 6.162], [9.987, 6.098, 7.892], [8.67, 9.215, 6.452], [1.891, 0.118, 5.62], [8.69, 7.855, 10.311], [4.352, 3.371, 7.498], [5.976, 3.756, 12.106], [10.084, 5.055, 5.49], [0.534, 0.724, 6.324], [9.668, 4.328, 9.993], [1.067, 7.062, 5.942], [4.403, 10.483, 14.132], [5.044, 8.106, 15.411], [8.748, 9.251, 8.074], [8.274, 3.358, 5.08], [9.363, 3.619, 7.52], [5.638, 2.512, 8.086], [3.779, 3.333, 11.156], [7.895, 0.669, 11.058], [3.057, 6.978, 10.919], [10.068, 7.485, 11.078], [4.597, 10.316, 5.522], [0.81, 0.624, 7.954], [6.348, 6.304, 8.827], [2.442, 3.224, 10.264], [3.832, 7.396, 12.277], [2.168, 0.381, 8.843], [7.698, 5.417, 8.822], [4.781, 8.731, 12.062], [2.294, 4.727, 9.567], [0.419, 0.762, 20.592], [2.402, 2.326, 17.16], [7.227, 8.861, 20.244], [1.919, 0.813, 23.487], [2.033, 9.39, 18.634], [0.489, 10.405, 17.332], [3.668, 7.212, 23.919], [3.668, 10.019, 23.859], [7.166, 10.021, 23.867], [7.17, 1.962, 23.918], [3.668, 4.77, 23.864], [7.18, 3.214, 20.182], [9.472, 5.723, 14.904], [2.194, 5.081, 18.619], [8.908, 4.816, 21.911], [3.149, 6.256, 16.394], [8.917, 7.538, 22.103], [8.917, 0.816, 23.489], [5.417, 10.064, 21.906], [4.777, 4.093, 15.122], [0.944, 8.643, 15.075], [5.377, 2.561, 19.552], [0.303, 9.263, 20.013], [1.918, 6.064, 23.492], [9.279, 0.961, 19.418], [7.664, 2.108, 17.63], [8.907, 10.065, 21.905], [0.114, 2.328, 15.43], [7.166, 4.772, 23.873], [5.417, 4.816, 21.91], [5.419, 0.815, 23.491], [0.053, 3.19, 17.867], [6.572, 7.905, 16.706], [7.111, 9.87, 17.308], [3.668, 1.96, 23.917], [0.169, 3.401, 22.391], [1.901, 3.159, 18.992], [10.205, 7.383, 16.003], [1.916, 4.812, 21.909], [8.766, 8.042, 14.416], [3.67, 8.65, 22.388], [1.919, 2.285, 22.1], [5.418, 7.537, 22.106], [1.916, 10.061, 21.904], [3.017, 9.19, 15.126], [6.587, 3.946, 16.527], [0.166, 10.02, 23.857], [0.169, 7.212, 23.917], [3.233, 9.516, 17.068], [0.237, 2.922, 20.286], [0.169, 8.649, 22.387], [5.312, 0.69, 19.101], [7.168, 3.406, 22.394], [8.891, 2.939, 19.079], [7.17, 7.214, 23.92], [3.669, 3.401, 22.391], [8.326, 4.475, 17.621], [9.748, 4.007, 16.144], [0.17, 1.961, 23.916], [8.917, 6.066, 23.494], [5.42, 2.288, 22.105], [5.119, 3.286, 17.749], [5.382, 9.335, 19.66], [5.419, 6.065, 23.495], [8.918, 2.289, 22.103], [0.167, 4.77, 23.862], [3.461, 8.884, 20.056], [4.504, 6.119, 14.991], [3.576, 3.11, 20.188], [1.918, 7.535, 22.102], [8.471, 0.618, 15.159], [7.168, 8.654, 22.391], [8.678, 6.488, 13.543], [9.895, 10.05, 13.883], [6.669, 1.598, 11.61], [6.112, 1.772, 15.596], [4.75, 6.058, 12.724], [9.153, 3.202, 12.593], [8.008, 3.581, 15.18], [9.892, 2.952, 11.068], [7.363, 0.856, 16.458], [1.287, 7.585, 17.797], [1.877, 0.916, 19.35], [3.989, 2.075, 15.622], [8.719, 7.816, 17.237], [7.198, 5.916, 12.876], [7.618, 2.16, 13.565], [8.852, 9.346, 18.933], [0.194, 8.798, 11.834], [9.062, 1.544, 10.322], [1.096, 1.275, 16.425], [0.534, 0.697, 12.43], [2.208, 0.641, 15.176], [5.568, 7.88, 18.292]]}, "structure_after_r2SCAN": {"cell_angstrom": [10.5, 10.5, 29.0], "elements": "O Si O O O O O O O O O O O Si Si Si O O Si Si O O O O Si Si O Si Si O Si O Si O O O O Si O Si Si O O O Si O O O O O Si O O O O O O O Si O Si O Si O O Si Si Si Si O O O Hf O O Hf Hf O O O O O O O O O O O O Hf O O O Hf O Hf O O O O O O Hf O Hf O O Hf Hf Hf O O Hf O O O Hf Hf O O O O Hf O Hf Hf O Hf O Hf O Hf O O Hf Hf O O O Hf O O O Hf Ge Ho O O O O O Ge Ge O O Ho O O Ho Ho O O Ge O O O", "tags": "0110011100010000110011011111000110010011100000101001011000011110001100111112112222211121222111121121222111221121222211221121212211222112221112121111111111111111111111", "positions_angstrom": [[9.02, 7.674, 5.962], [1.201, 10.047, 11.624], [1.796, 9.989, 10.121], [6.569, 7.898, 8.572], [5.704, 0.952, 7.613], [2.916, 7.386, 13.689], [8.283, 0.141, 12.452], [2.613, 1.895, 9.309], [7.184, 9.766, 6.024], [5.627, 4.313, 5.396], [6.888, 3.154, 7.28], [1.108, 2.97, 11.154], [9.786, 10.264, 5.921], [10.114, 6.482, 6.3], [3.222, 9.884, 6.242], [6.782, 3.162, 5.652], [0.324, 5.575, 16.473], [5.974, 5.91, 16.018], [4.653, 4.762, 6.661], [9.652, 3.538, 5.936], [5.783, 5.968, 10.357], [0.606, 6.751, 10.156], [3.261, 10.345, 7.794], [5.634, 2.652, 9.646], [5.899, 5.38, 11.869], [2.078, 6.32, 9.698], [2.485, 9.732, 12.584], [1.602, 6.092, 17.369], [9.175, 4.836, 8.558], [6.327, 1.685, 5.162], [5.993, 0.391, 6.09], [7.246, 10.05, 10.035], [4.072, 10.215, 12.611], [0.166, 2.249, 5.795], [3.303, 5.57, 6.237], [9.722, 6.415, 12.253], [5.41, 5.811, 7.627], [2.508, 6.942, 6.654], [4.385, 1.018, 11.744], [5.18, 2.465, 11.207], [7.796, 8.758, 9.258], [2.224, 7.022, 8.246], [3.272, 8.268, 6.162], [9.987, 6.098, 7.892], [8.67, 9.215, 6.452], [1.891, 0.118, 5.62], [8.669, 7.86, 10.302], [4.352, 3.371, 7.498], [5.921, 3.777, 12.115], [10.084, 5.055, 5.49], [0.534, 0.724, 6.324], [9.662, 4.329, 9.991], [1.067, 7.062, 5.942], [4.207, 10.482, 14.208], [4.733, 8.077, 15.357], [8.748, 9.251, 8.074], [8.274, 3.358, 5.08], [9.363, 3.619, 7.52], [5.638, 2.512, 8.086], [3.734, 3.316, 11.183], [7.864, 0.685, 11.0], [3.023, 7.018, 10.855], [10.036, 7.458, 11.072], [4.597, 10.316, 5.522], [0.81, 0.624, 7.954], [6.348, 6.304, 8.827], [2.42, 3.218, 10.26], [3.718, 7.402, 12.257], [2.168, 0.381, 8.843], [7.698, 5.417, 8.822], [4.675, 8.739, 12.127], [2.292, 4.717, 9.557], [-0.019, 0.737, 20.486], [2.065, 2.328, 17.106], [6.742, 8.831, 20.162], [1.414, 0.768, 23.372], [1.599, 9.388, 18.525], [0.147, 10.414, 17.191], [3.163, 7.166, 23.803], [3.163, 9.973, 23.744], [6.662, 9.975, 23.752], [6.664, 1.917, 23.802], [3.163, 4.724, 23.749], [6.716, 3.143, 20.055], [9.15, 5.789, 14.892], [1.862, 5.069, 18.551], [8.403, 4.771, 21.796], [2.826, 6.274, 16.336], [8.412, 7.492, 21.988], [8.412, 0.77, 23.374], [4.912, 10.019, 21.79], [4.417, 4.055, 15.063], [0.734, 8.608, 15.025], [4.92, 2.496, 19.451], [-0.163, 9.244, 19.879], [1.413, 6.018, 23.376], [8.834, 0.93, 19.322], [7.41, 2.09, 17.442], [8.402, 10.019, 21.79], [-0.188, 2.374, 15.345], [6.661, 4.726, 23.757], [4.912, 4.77, 21.795], [4.914, 0.769, 23.376], [-0.332, 3.199, 17.799], [6.249, 7.862, 16.639], [6.751, 9.864, 17.147], [3.163, 1.914, 23.802], [-0.336, 3.355, 22.276], [1.46, 3.161, 18.904], [9.919, 7.424, 15.98], [1.411, 4.766, 21.794], [8.622, 8.137, 14.312], [3.165, 8.604, 22.273], [1.414, 2.24, 21.984], [4.913, 7.491, 21.99], [1.41, 10.015, 21.789], [2.764, 9.163, 15.095], [6.267, 3.89, 16.408], [-0.339, 9.974, 23.742], [-0.336, 7.166, 23.802], [2.904, 9.503, 17.046], [-0.226, 2.892, 20.189], [-0.336, 8.603, 22.272], [4.901, 0.62, 19.021], [6.663, 3.36, 22.279], [8.465, 2.923, 18.986], [6.665, 7.168, 23.804], [3.164, 3.355, 22.276], [7.945, 4.468, 17.549], [9.417, 4.039, 16.081], [-0.335, 1.915, 23.801], [8.412, 6.02, 23.379], [4.916, 2.242, 21.99], [4.786, 3.106, 17.592], [4.898, 9.262, 19.561], [4.914, 6.019, 23.38], [8.413, 2.243, 21.988], [-0.338, 4.724, 23.747], [2.976, 8.848, 19.973], [4.189, 6.07, 14.94], [3.132, 3.062, 20.086], [1.413, 7.489, 21.986], [8.269, 0.6, 15.048], [6.663, 8.609, 22.276], [8.526, 6.579, 13.472], [9.797, 10.082, 13.842], [6.656, 1.638, 11.545], [5.877, 1.784, 15.423], [4.612, 6.046, 12.686], [9.109, 3.203, 12.568], [7.706, 3.647, 15.061], [9.868, 2.94, 11.057], [7.094, 0.824, 16.287], [0.931, 7.564, 17.724], [1.439, 0.903, 19.268], [3.731, 2.043, 15.606], [8.394, 7.833, 17.188], [7.059, 6.04, 12.78], [7.552, 2.17, 13.495], [8.366, 9.341, 18.897], [0.166, 8.772, 11.81], [9.03, 1.562, 10.269], [0.792, 1.295, 16.319], [0.416, 0.7, 12.34], [1.92, 0.632, 15.103], [5.211, 7.835, 18.195]]}, "notes_on_the_results": {"known_limit": "Where our DFT code holds a lanthanide's 4f shell in the core, it uses pslibrary's PAW files with an added f projector. That projector was set by agreement with VASP, so a repeat in VASP isn't wholly independent. "}, "run_times": ["melt and quench of 2 cells with the learned potential PET-MAD, 64 runs (166 atoms): 2,345 to 5,804 s each on 4 vCPUs (AMD EPYC, Intel Xeon).", "r²SCAN relaxation in our DFT code, 127 runs (166 atoms): 104 to 1,293 s each on 16 vCPUs (AMD EPYC, Intel Xeon).", "HSE06 single point in our DFT code, 4 runs (166 atoms): 643 to 992 s each on 16 vCPUs (AMD EPYC)."]}